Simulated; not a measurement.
{"material": "amorphous Hf₀.₈Mg₀.₂O₁.₈ on GaN", "family": "amorphous insulators on GaN and silicon carbide", "design": {"channel": "GaN", "host": "Hf", "guest": "Mg", "share": 0.2, "nitrogen": 0}, "what": "one periodic stack of amorphous Hf₀.₈Mg₀.₂O₁.₈ and GaN(0001), with two interfaces", "formula": "Ga120Hf32Mg8H18N120O81", "method": "Quenched from the melt with the learned potential PET-MAD, and partly relaxed in r²SCAN with the channel's inner planes held. The barriers use this stack's line-up, HSE06 edges for the channel, and dielectric-dependent PBE0 edges for the vibrating glass. The channel is two mirrored halves, whose backs are capped with hydrogen and face each other across a gap.", "check_against_measurements": {"summary": "Barriers for holes were compared with 18 photoemission values from three groups, mostly of simple oxides on GaN. A change of insulator within one group's values was 0.63 eV off, against 1.03 eV for predicting no change, but among the metal oxides alone it was hardly better than predicting no change. Barriers for electrons failed the same check (1.6 eV off, no better than no change), and oxynitrides, the interface's own dipole and the other properties are unchecked.", "properties": {"barrier for holes": {"bar": "missed, with an error in a change of 0.63 eV, where 0.5 was allowed and predicting no change gives 1.03", "least_change_taken_as_resolved": "0.65 eV"}}, "failed": {"barrier for electrons": "an error in a change of 1.63 eV, against a bar of 0.50 and 1.60 for predicting no change"}}, "caveats": ["The hybrid's gaps of these glasses can miss those of real films by about 2 eV either way. Silica's is 9.9 eV against a measured 8.9 (Afanas'ev and Stesmans, 2000), and MgO's barriers on GaN are 2.3 eV for holes and 0.1 for electrons, against a measured 1.2 and 2.8 (Supardan and colleagues, 2019)."], "caution": "Some of these results are doubtful; see the notes after them.", "against_photoemission": "This very pair wasn't compared. In the check's HfO₂ on GaN, the barrier for holes is 0.31 eV above the median of 2 series of measurements (whose values span 1.3 eV). This design may miss by another amount.", "quench_ps": 13.8, "barriers_ev": {"electrons": 1.508, "holes": 1.526}, "r2scan_gap_at_one_k_point_ev": 2.402, "largest_force_left_ev_angstrom": 0.077, "structure_from_learned_potential": {"lattice_angstrom": [[9.567, 5.524, 0.0], [-9.567, 5.524, 0.0], [0.0, 0.0, 44.555]], "sites_fractional": [["Ga", 0.9998, 0.4958, 0.6289], ["Ga", 0.1667, 0.8277, 0.6298], ["Ga", 0.0027, 0.9942, 0.6305], ["Ga", 0.164, 0.3249, 0.6284], ["Ga", 0.3323, 0.6609, 0.6288], ["Ga", 0.3342, 0.1642, 0.6312], ["Ga", 0.4998, 0.496, 0.6293], ["Ga", 0.6684, 0.8281, 0.6305], ["Ga", 0.4989, 0.9941, 0.632], ["Ga", 0.6646, 0.3266, 0.63], ["Ga", 0.8323, 0.6613, 0.6309], ["Ga", 0.8314, 0.1604, 0.6272], ["N", 0.1666, 0.661, 0.6149], ["N", 0.333, 0.9953, 0.6161], ["N", 0.1658, 0.1593, 0.6151], ["N", 0.3324, 0.4948, 0.615], ["N", 0.501, 0.8279, 0.6163], ["N", 0.5013, 0.3313, 0.6156], ["N", 0.6671, 0.6628, 0.6156], ["N", 0.8345, 0.9936, 0.6156], ["N", 0.6637, 0.1598, 0.6149], ["N", 0.8323, 0.4957, 0.616], ["N", 0.9987, 0.827, 0.6158], ["N", 0.9989, 0.3291, 0.6147], ["Ga", 0.1667, 0.6662, 0.5713], ["Ga", 0.3336, 0.9996, 0.5723], ["Ga", 0.1668, 0.1652, 0.5716], ["Ga", 0.3335, 0.4996, 0.5713], ["Ga", 0.5005, 0.8334, 0.5721], ["Ga", 0.5, 0.3328, 0.5718], ["Ga", 0.6669, 0.6664, 0.5717], ["Ga", 0.8337, 0.9986, 0.5716], ["Ga", 0.6655, 0.1655, 0.5714], ["Ga", 0.8329, 0.4996, 0.5718], ["Ga", 0.9998, 0.8325, 0.5719], ["Ga", 0.0002, 0.3332, 0.5711], ["N", 0.0, 0.5, 0.5571], ["N", 0.1667, 0.8333, 0.5571], ["N", 0.0, 0.0, 0.5571], ["N", 0.1667, 0.3333, 0.5571], ["N", 0.3333, 0.6667, 0.5571], ["N", 0.3333, 0.1667, 0.5571], ["N", 0.5, 0.5, 0.5571], ["N", 0.6667, 0.8333, 0.5571], ["N", 0.5, 0.0, 0.5571], ["N", 0.6667, 0.3333, 0.5571], ["N", 0.8333, 0.6667, 0.5571], ["N", 0.8333, 0.1667, 0.5571], ["Ga", 0.0, 0.5, 0.5131], ["Ga", 0.1667, 0.8333, 0.5131], ["Ga", 0.0, 0.0, 0.5131], ["Ga", 0.1667, 0.3333, 0.5131], ["Ga", 0.3333, 0.6667, 0.5131], ["Ga", 0.3333, 0.1667, 0.5131], ["Ga", 0.5, 0.5, 0.5131], ["Ga", 0.6667, 0.8333, 0.5131], ["Ga", 0.5, 0.0, 0.5131], ["Ga", 0.6667, 0.3333, 0.5131], ["Ga", 0.8333, 0.6667, 0.5131], ["Ga", 0.8333, 0.1667, 0.5131], ["N", 0.1667, 0.6667, 0.4988], ["N", 0.3333, 1.0, 0.4988], ["N", 0.1667, 0.1667, 0.4988], ["N", 0.3333, 0.5, 0.4988], ["N", 0.5, 0.8333, 0.4988], ["N", 0.5, 0.3333, 0.4988], ["N", 0.6667, 0.6667, 0.4988], ["N", 0.8333, 1.0, 0.4988], ["N", 0.6667, 0.1667, 0.4988], ["N", 0.8333, 0.5, 0.4988], ["N", 0.0, 0.8333, 0.4988], ["N", 1.0, 0.3333, 0.4988], ["Ga", 0.1667, 0.6667, 0.4549], ["Ga", 0.3333, 1.0, 0.4549], ["Ga", 0.1667, 0.1667, 0.4549], ["Ga", 0.3333, 0.5, 0.4549], ["Ga", 0.5, 0.8333, 0.4549], ["Ga", 0.5, 0.3333, 0.4549], ["Ga", 0.6667, 0.6667, 0.4549], ["Ga", 0.8333, 1.0, 0.4549], ["Ga", 0.6667, 0.1667, 0.4549], ["Ga", 0.8333, 0.5, 0.4549], ["Ga", 0.0, 0.8333, 0.4549], ["Ga", 1.0, 0.3333, 0.4549], ["N", 0.0, 0.5, 0.4405], ["N", 0.1667, 0.8333, 0.4405], ["N", 0.0, 0.0, 0.4405], ["N", 0.1667, 0.3333, 0.4405], ["N", 0.3333, 0.6667, 0.4405], ["N", 0.3333, 0.1667, 0.4405], ["N", 0.5, 0.5, 0.4405], ["N", 0.6667, 0.8333, 0.4405], ["N", 0.5, 0.0, 0.4405], ["N", 0.6667, 0.3333, 0.4405], ["N", 0.8333, 0.6667, 0.4405], ["N", 0.8333, 0.1667, 0.4405], ["Ga", 0.0, 0.5, 0.3966], ["Ga", 0.1667, 0.8333, 0.3966], ["Ga", 0.0, 0.0, 0.3966], ["Ga", 0.1667, 0.3333, 0.3966], ["Ga", 0.3333, 0.6667, 0.3966], ["Ga", 0.3333, 0.1667, 0.3966], ["Ga", 0.5, 0.5, 0.3966], ["Ga", 0.6667, 0.8333, 0.3966], ["Ga", 0.5, 0.0, 0.3966], ["Ga", 0.6667, 0.3333, 0.3966], ["Ga", 0.8333, 0.6667, 0.3966], ["Ga", 0.8333, 0.1667, 0.3966], ["N", 0.1667, 0.6667, 0.3822], ["N", 0.3333, 1.0, 0.3822], ["N", 0.1667, 0.1667, 0.3822], ["N", 0.3333, 0.5, 0.3822], ["N", 0.5, 0.8333, 0.3822], ["N", 0.5, 0.3333, 0.3822], ["N", 0.6667, 0.6667, 0.3822], ["N", 0.8333, 1.0, 0.3822], ["N", 0.6667, 0.1667, 0.3822], ["N", 0.8333, 0.5, 0.3822], ["N", 0.0, 0.8333, 0.3822], ["N", 1.0, 0.3333, 0.3822], ["H", 0.3333, 1.0, 0.3593], ["H", 0.1667, 0.1667, 0.3593], ["H", 0.3333, 0.5, 0.3593], ["H", 0.5, 0.8333, 0.3593], ["H", 0.6667, 0.6667, 0.3593], ["H", 0.6667, 0.1667, 0.3593], ["H", 0.8333, 0.5, 0.3593], ["H", 0.0, 0.8333, 0.3593], ["H", 1.0, 0.3333, 0.3593], ["Ga", 0.0012, 0.5064, 0.9992], ["Ga", 0.1718, 0.838, 0.0032], ["Ga", 0.005, 0.0037, 0.0013], ["Ga", 0.1693, 0.3357, 0.9986], ["Ga", 0.3361, 0.6699, 0.996], ["Ga", 0.3378, 0.1734, 0.9995], ["Ga", 0.5008, 0.5028, 0.0004], ["Ga", 0.6661, 0.8408, 0.0005], ["Ga", 0.4988, 0.0012, 0.9999], ["Ga", 0.6689, 0.3381, 0.9995], ["Ga", 0.834, 0.6715, 0.0019], ["Ga", 0.8398, 0.1719, 1.0], ["N", 0.1693, 0.6683, 0.0139], ["N", 0.3368, 0.007, 0.015], ["N", 0.172, 0.1722, 0.0146], ["N", 0.3337, 0.5022, 0.0136], ["N", 0.4985, 0.8357, 0.0143], ["N", 0.5042, 0.3377, 0.0145], ["N", 0.6666, 0.6722, 0.014], ["N", 0.8361, 0.0045, 0.0145], ["N", 0.6693, 0.1694, 0.0127], ["N", 0.8339, 0.5037, 0.0145], ["N", 0.0024, 0.8362, 0.0155], ["N", 0.0044, 0.3405, 0.0137], ["Ga", 0.1676, 0.6659, 0.0578], ["Ga", 0.3345, 0.0017, 0.0586], ["Ga", 0.1682, 0.1682, 0.0582], ["Ga", 0.3329, 0.5005, 0.0574], ["Ga", 0.4989, 0.8328, 0.0578], ["Ga", 0.5005, 0.3338, 0.0582], ["Ga", 0.6661, 0.6673, 0.0582], ["Ga", 0.8335, 0.0006, 0.0583], ["Ga", 0.667, 0.1669, 0.0576], ["Ga", 0.8337, 0.5001, 0.0583], ["Ga", 0.0003, 0.8338, 0.059], ["Ga", 0.0013, 0.3347, 0.0578], ["N", 0.0, 0.5, 0.0727], ["N", 0.1667, 0.8333, 0.0727], ["N", 0.0, 0.0, 0.0727], ["N", 0.1667, 0.3333, 0.0727], ["N", 0.3333, 0.6667, 0.0727], ["N", 0.3333, 0.1667, 0.0727], ["N", 0.5, 0.5, 0.0727], ["N", 0.6667, 0.8333, 0.0727], ["N", 0.5, 0.0, 0.0727], ["N", 0.6667, 0.3333, 0.0727], ["N", 0.8333, 0.6667, 0.0727], ["N", 0.8333, 0.1667, 0.0727], ["Ga", 0.0, 0.5, 0.1166], ["Ga", 0.1667, 0.8333, 0.1166], ["Ga", 0.0, 0.0, 0.1166], ["Ga", 0.1667, 0.3333, 0.1166], ["Ga", 0.3333, 0.6667, 0.1166], ["Ga", 0.3333, 0.1667, 0.1166], ["Ga", 0.5, 0.5, 0.1166], ["Ga", 0.6667, 0.8333, 0.1166], ["Ga", 0.5, 0.0, 0.1166], ["Ga", 0.6667, 0.3333, 0.1166], ["Ga", 0.8333, 0.6667, 0.1166], ["Ga", 0.8333, 0.1667, 0.1166], ["N", 0.1667, 0.6667, 0.131], ["N", 0.3333, 1.0, 0.131], ["N", 0.1667, 0.1667, 0.131], ["N", 0.3333, 0.5, 0.131], ["N", 0.5, 0.8333, 0.131], ["N", 0.5, 0.3333, 0.131], ["N", 0.6667, 0.6667, 0.131], ["N", 0.8333, 1.0, 0.131], ["N", 0.6667, 0.1667, 0.131], ["N", 0.8333, 0.5, 0.131], ["N", 0.0, 0.8333, 0.131], ["N", 1.0, 0.3333, 0.131], ["Ga", 0.1667, 0.6667, 0.1749], ["Ga", 0.3333, 1.0, 0.1749], ["Ga", 0.1667, 0.1667, 0.1749], ["Ga", 0.3333, 0.5, 0.1749], ["Ga", 0.5, 0.8333, 0.1749], ["Ga", 0.5, 0.3333, 0.1749], ["Ga", 0.6667, 0.6667, 0.1749], ["Ga", 0.8333, 1.0, 0.1749], ["Ga", 0.6667, 0.1667, 0.1749], ["Ga", 0.8333, 0.5, 0.1749], ["Ga", 0.0, 0.8333, 0.1749], ["Ga", 1.0, 0.3333, 0.1749], ["N", 0.0, 0.5, 0.1892], ["N", 0.1667, 0.8333, 0.1892], ["N", 0.0, 0.0, 0.1892], ["N", 0.1667, 0.3333, 0.1892], ["N", 0.3333, 0.6667, 0.1892], ["N", 0.3333, 0.1667, 0.1892], ["N", 0.5, 0.5, 0.1892], ["N", 0.6667, 0.8333, 0.1892], ["N", 0.5, 0.0, 0.1892], ["N", 0.6667, 0.3333, 0.1892], ["N", 0.8333, 0.6667, 0.1892], ["N", 0.8333, 0.1667, 0.1892], ["Ga", 0.0, 0.5, 0.2332], ["Ga", 0.1667, 0.8333, 0.2332], ["Ga", 0.0, 0.0, 0.2332], ["Ga", 0.1667, 0.3333, 0.2332], ["Ga", 0.3333, 0.6667, 0.2332], ["Ga", 0.3333, 0.1667, 0.2332], ["Ga", 0.5, 0.5, 0.2332], ["Ga", 0.6667, 0.8333, 0.2332], ["Ga", 0.5, 0.0, 0.2332], ["Ga", 0.6667, 0.3333, 0.2332], ["Ga", 0.8333, 0.6667, 0.2332], ["Ga", 0.8333, 0.1667, 0.2332], ["N", 0.1667, 0.6667, 0.2475], ["N", 0.3333, 1.0, 0.2475], ["N", 0.1667, 0.1667, 0.2475], ["N", 0.3333, 0.5, 0.2475], ["N", 0.5, 0.8333, 0.2475], ["N", 0.5, 0.3333, 0.2475], ["N", 0.6667, 0.6667, 0.2475], ["N", 0.8333, 1.0, 0.2475], ["N", 0.6667, 0.1667, 0.2475], ["N", 0.8333, 0.5, 0.2475], ["N", 0.0, 0.8333, 0.2475], ["N", 1.0, 0.3333, 0.2475], ["H", 0.3333, 1.0, 0.2704], ["H", 0.1667, 0.1667, 0.2704], ["H", 0.3333, 0.5, 0.2704], ["H", 0.5, 0.8333, 0.2704], ["H", 0.6667, 0.6667, 0.2704], ["H", 0.6667, 0.1667, 0.2704], ["H", 0.8333, 0.5, 0.2704], ["H", 0.0, 0.8333, 0.2704], ["H", 1.0, 0.3333, 0.2704], ["Hf", 0.8322, 0.323, 0.6934], ["O", 0.6666, 0.2894, 0.8412], ["O", 0.6434, 0.5647, 0.8474], ["O", 0.1301, 0.9951, 0.84], ["Mg", 0.4735, 0.1261, 0.693], ["O", 0.1476, 0.4692, 0.7205], ["O", 0.0598, 0.9763, 0.7831], ["O", 0.5676, 0.7526, 0.9068], ["O", 0.6401, 0.5619, 0.9057], ["O", 0.7218, 0.3794, 0.8993], ["O", 0.4989, 0.4926, 0.9587], ["Hf", 0.1582, 0.6519, 0.6975], ["O", 0.1302, 0.7579, 0.7834], ["O", 0.96, 0.2903, 0.9016], ["Hf", 0.3243, 0.0088, 0.9327], ["O", 0.6776, 0.1409, 0.9197], ["Hf", 0.6885, 0.3716, 0.7509], ["O", 0.6688, 0.3021, 0.671], ["Hf", 0.3127, 0.4698, 0.6941], ["O", 0.1782, 0.8467, 0.9612], ["O", 0.1378, 0.7871, 0.6702], ["O", 0.0245, 0.4073, 0.7822], ["O", 0.3204, 0.6304, 0.7864], ["Hf", 0.22, 0.4527, 0.8099], ["O", 0.3628, 0.4794, 0.8396], ["Hf", 0.5363, 0.3716, 0.9304], ["O", 0.0841, 0.7353, 0.7272], ["O", 0.8722, 0.4563, 0.7289], ["O", 0.4901, 0.9448, 0.7611], ["O", 0.876, 0.2035, 0.9583], ["Hf", 0.2168, 0.1462, 0.8063], ["O", 0.4879, 0.6442, 0.7219], ["Hf", 0.0422, 0.8196, 0.8141], ["O", 0.5452, 0.3617, 0.783], ["Mg", 0.3331, 0.497, 0.9391], ["Hf", 0.8616, 0.365, 0.815], ["O", 0.169, 0.3255, 0.9561], ["O", 0.5472, 0.6059, 0.7787], ["O", 0.8628, 0.9533, 0.9119], ["Hf", 0.6699, 0.5638, 0.8024], ["O", 0.0229, 0.0872, 0.7271], ["O", 0.3479, 0.1738, 0.6713], ["O", 0.9091, 0.5225, 0.8446], ["Hf", 0.0134, 0.1572, 0.9343], ["O", 0.1392, 0.2424, 0.8342], ["O", 0.3217, 0.6506, 0.6718], ["Hf", 0.4108, 0.8605, 0.8569], ["O", 0.9938, 0.584, 0.9017], ["O", 0.6207, 0.9972, 0.8738], ["O", 0.6836, 0.9357, 0.7251], ["Hf", 0.6653, 0.6445, 0.6998], ["O", 0.8797, 0.9944, 0.8525], ["Hf", 0.5943, 0.1731, 0.8802], ["O", 0.3089, 0.6484, 0.8754], ["O", 0.4231, 0.0536, 0.8547], ["Hf", 0.0129, 0.7153, 0.9363], ["O", 0.6955, 0.2273, 0.7847], ["Mg", 0.0098, 0.5822, 0.7607], ["Mg", 0.5003, 0.8273, 0.6937], ["Hf", 0.0693, 0.282, 0.7461], ["O", 0.8281, 0.181, 0.8333], ["O", 0.195, 0.772, 0.8441], ["O", 0.4995, 0.5205, 0.6713], ["O", 0.8451, 0.6982, 0.9599], ["Hf", 0.4883, 0.5981, 0.8728], ["O", 0.2284, 0.3161, 0.78], ["Hf", 0.0004, 0.9306, 0.8799], ["O", 0.9957, 0.4846, 0.6714], ["O", 0.8205, 0.5026, 0.7864], ["O", 0.8184, 0.66, 0.6729], ["O", 0.3274, 0.054, 0.7874], ["Hf", 0.501, 0.1533, 0.8135], ["O", 0.923, 0.7562, 0.852], ["Hf", 0.8426, 0.3392, 0.9311], ["O", 0.8407, 0.158, 0.6691], ["Mg", 0.9938, 0.8072, 0.6947], ["O", 0.6778, 0.3526, 0.9571], ["O", 0.3679, 0.183, 0.9578], ["O", 0.281, 0.3251, 0.7252], ["O", 0.6704, 0.8643, 0.9587], ["O", 0.0663, 0.422, 0.8418], ["Hf", 0.7337, 0.7613, 0.9296], ["O", 0.531, 0.9778, 0.8185], ["Hf", 0.8541, 0.0163, 0.6959], ["O", 0.4972, 0.9809, 0.6728], ["Hf", 0.5685, 0.928, 0.9256], ["O", 0.6837, 0.8922, 0.7842], ["O", 0.5462, 0.7714, 0.8445], ["Hf", 0.4821, 0.7468, 0.7611], ["O", 0.9998, 0.9819, 0.6731], ["Mg", 0.2975, 0.2801, 0.8674], ["O", 0.14, 0.9097, 0.9091], ["O", 0.1769, 0.3202, 0.6692], ["Hf", 0.7973, 0.5717, 0.8755], ["Hf", 0.7025, 0.0827, 0.755], ["O", 0.6371, 0.1983, 0.726], ["O", 0.3755, 0.423, 0.9006], ["Hf", 0.2807, 0.8965, 0.7515], ["Hf", 0.8767, 0.9213, 0.7637], ["O", 0.8855, 0.7407, 0.9051], ["O", 0.9746, 0.5205, 0.9573], ["O", 0.3353, 0.7667, 0.7258], ["O", 0.4441, 0.1916, 0.9047], ["O", 0.2967, 0.0349, 0.7229], ["Mg", 0.4378, 0.4245, 0.755], ["O", 0.0193, 0.023, 0.9609], ["O", 0.8771, 0.207, 0.7236], ["O", 0.3467, 0.6638, 0.9559], ["O", 0.3964, 0.9078, 0.904], ["O", 0.6806, 0.831, 0.6734], ["Hf", 0.1106, 0.5955, 0.8663], ["Hf", 0.6971, 0.9565, 0.8303], ["O", 0.8996, 0.1166, 0.7729], ["O", 0.3853, 0.2403, 0.8316], ["O", 0.6166, 0.4813, 0.7282], ["O", 0.4716, 0.9821, 0.9584], ["Mg", 0.2074, 0.1366, 0.7018], ["Hf", 0.9829, 0.2064, 0.8614], ["O", 0.8401, 0.7548, 0.7937], ["O", 0.1046, 0.1521, 0.8915], ["O", 0.8369, 0.8113, 0.7237]]}, "structure_after_r2scan": {"lattice_angstrom": [[9.567, 5.524, 0.0], [-9.567, 5.524, 0.0], [0.0, 0.0, 44.555]], "sites_fractional": [["Ga", 0.9981, 0.4942, 0.629], ["Ga", 0.1649, 0.8261, 0.63], ["Ga", 0.001, 0.9929, 0.6307], ["Ga", 0.1629, 0.3239, 0.6282], ["Ga", 0.3304, 0.6592, 0.629], ["Ga", 0.3322, 0.1622, 0.6313], ["Ga", 0.498, 0.4948, 0.6294], ["Ga", 0.6669, 0.8268, 0.6306], ["Ga", 0.4974, 0.9923, 0.632], ["Ga", 0.6632, 0.3249, 0.6299], ["Ga", 0.8302, 0.6595, 0.6309], ["Ga", 0.8303, 0.1591, 0.6273], ["N", 0.1651, 0.6597, 0.615], ["N", 0.3316, 0.9936, 0.6162], ["N", 0.1644, 0.158, 0.6152], ["N", 0.3312, 0.494, 0.615], ["N", 0.4996, 0.8262, 0.6164], ["N", 0.4994, 0.3297, 0.6158], ["N", 0.6655, 0.6615, 0.6157], ["N", 0.8334, 0.9924, 0.6157], ["N", 0.6626, 0.1582, 0.615], ["N", 0.8309, 0.4944, 0.6159], ["N", 0.9971, 0.8258, 0.616], ["N", 0.9976, 0.3279, 0.6147], ["Ga", 0.1666, 0.6662, 0.5714], ["Ga", 0.3334, 0.9994, 0.5723], ["Ga", 0.1666, 0.1649, 0.5716], ["Ga", 0.3334, 0.4996, 0.5713], ["Ga", 0.5004, 0.8332, 0.5721], ["Ga", 0.4998, 0.3327, 0.5719], ["Ga", 0.6668, 0.6663, 0.5718], ["Ga", 0.8336, 0.9985, 0.5716], ["Ga", 0.6653, 0.1653, 0.5715], ["Ga", 0.8327, 0.4995, 0.5718], ["Ga", 0.9996, 0.8325, 0.572], ["Ga", 0.0, 0.3331, 0.5711], ["N", 0.0, 0.5, 0.5571], ["N", 0.1667, 0.8333, 0.5571], ["N", 0.0, 0.0, 0.5571], ["N", 0.1667, 0.3333, 0.5571], ["N", 0.3333, 0.6667, 0.5571], ["N", 0.3333, 0.1667, 0.5571], ["N", 0.5, 0.5, 0.5571], ["N", 0.6667, 0.8333, 0.5571], ["N", 0.5, 0.0, 0.5571], ["N", 0.6667, 0.3333, 0.5571], ["N", 0.8333, 0.6667, 0.5571], ["N", 0.8333, 0.1667, 0.5571], ["Ga", 0.0, 0.5, 0.5131], ["Ga", 0.1667, 0.8333, 0.5131], ["Ga", 0.0, 0.0, 0.5131], ["Ga", 0.1667, 0.3333, 0.5131], ["Ga", 0.3333, 0.6667, 0.5131], ["Ga", 0.3333, 0.1667, 0.5131], ["Ga", 0.5, 0.5, 0.5131], ["Ga", 0.6667, 0.8333, 0.5131], ["Ga", 0.5, 0.0, 0.5131], ["Ga", 0.6667, 0.3333, 0.5131], ["Ga", 0.8333, 0.6667, 0.5131], ["Ga", 0.8333, 0.1667, 0.5131], ["N", 0.1667, 0.6667, 0.4988], ["N", 0.3333, 1.0, 0.4988], ["N", 0.1667, 0.1667, 0.4988], ["N", 0.3333, 0.5, 0.4988], ["N", 0.5, 0.8333, 0.4988], ["N", 0.5, 0.3333, 0.4988], ["N", 0.6667, 0.6667, 0.4988], ["N", 0.8333, 1.0, 0.4988], ["N", 0.6667, 0.1667, 0.4988], ["N", 0.8333, 0.5, 0.4988], ["N", 0.0, 0.8333, 0.4988], ["N", 1.0, 0.3333, 0.4988], ["Ga", 0.1667, 0.6667, 0.4549], ["Ga", 0.3333, 1.0, 0.4549], ["Ga", 0.1667, 0.1667, 0.4549], ["Ga", 0.3333, 0.5, 0.4549], ["Ga", 0.5, 0.8333, 0.4549], ["Ga", 0.5, 0.3333, 0.4549], ["Ga", 0.6667, 0.6667, 0.4549], ["Ga", 0.8333, 1.0, 0.4549], ["Ga", 0.6667, 0.1667, 0.4549], ["Ga", 0.8333, 0.5, 0.4549], ["Ga", 0.0, 0.8333, 0.4549], ["Ga", 1.0, 0.3333, 0.4549], ["N", 0.0, 0.5, 0.4405], ["N", 0.1667, 0.8333, 0.4405], ["N", 0.0, 0.0, 0.4405], ["N", 0.1667, 0.3333, 0.4405], ["N", 0.3333, 0.6667, 0.4405], ["N", 0.3333, 0.1667, 0.4405], ["N", 0.5, 0.5, 0.4405], ["N", 0.6667, 0.8333, 0.4405], ["N", 0.5, 0.0, 0.4405], ["N", 0.6667, 0.3333, 0.4405], ["N", 0.8333, 0.6667, 0.4405], ["N", 0.8333, 0.1667, 0.4405], ["Ga", 0.0, 0.5, 0.3966], ["Ga", 0.1667, 0.8333, 0.3966], ["Ga", 0.0, 0.0, 0.3966], ["Ga", 0.1667, 0.3333, 0.3966], ["Ga", 0.3333, 0.6667, 0.3966], ["Ga", 0.3333, 0.1667, 0.3966], ["Ga", 0.5, 0.5, 0.3966], ["Ga", 0.6667, 0.8333, 0.3966], ["Ga", 0.5, 0.0, 0.3966], ["Ga", 0.6667, 0.3333, 0.3966], ["Ga", 0.8333, 0.6667, 0.3966], ["Ga", 0.8333, 0.1667, 0.3966], ["N", 0.1667, 0.6667, 0.3822], ["N", 0.3333, 1.0, 0.3822], ["N", 0.1667, 0.1667, 0.3822], ["N", 0.3333, 0.5, 0.3822], ["N", 0.5, 0.8333, 0.3822], ["N", 0.5, 0.3333, 0.3822], ["N", 0.6667, 0.6667, 0.3822], ["N", 0.8333, 1.0, 0.3822], ["N", 0.6667, 0.1667, 0.3822], ["N", 0.8333, 0.5, 0.3822], ["N", 0.0, 0.8333, 0.3822], ["N", 1.0, 0.3333, 0.3822], ["H", 0.3333, 1.0, 0.3593], ["H", 0.1667, 0.1667, 0.3593], ["H", 0.3333, 0.5, 0.3593], ["H", 0.5, 0.8333, 0.3593], ["H", 0.6667, 0.6667, 0.3593], ["H", 0.6667, 0.1667, 0.3593], ["H", 0.8333, 0.5, 0.3593], ["H", 0.0, 0.8333, 0.3593], ["H", 1.0, 0.3333, 0.3593], ["Ga", 0.0006, 0.5084, 0.9989], ["Ga", 0.1711, 0.8399, 0.0028], ["Ga", 0.0048, 0.0068, 0.0012], ["Ga", 0.1685, 0.3382, 0.9984], ["Ga", 0.3369, 0.6734, 0.9963], ["Ga", 0.3373, 0.176, 0.9993], ["Ga", 0.5007, 0.5055, 0.0002], ["Ga", 0.6663, 0.8437, 0.0007], ["Ga", 0.4976, 0.0034, 0.9999], ["Ga", 0.6679, 0.3406, 0.9992], ["Ga", 0.8334, 0.674, 0.0018], ["Ga", 0.8388, 0.1744, 0.9999], ["N", 0.1692, 0.6705, 0.0137], ["N", 0.3359, 0.0091, 0.0149], ["N", 0.172, 0.1751, 0.0145], ["N", 0.3337, 0.5046, 0.0135], ["N", 0.499, 0.8389, 0.0145], ["N", 0.5037, 0.3402, 0.0144], ["N", 0.6664, 0.6748, 0.0141], ["N", 0.8362, 0.0074, 0.0146], ["N", 0.6686, 0.172, 0.0127], ["N", 0.8334, 0.5059, 0.0144], ["N", 0.0023, 0.8388, 0.0153], ["N", 0.0039, 0.3428, 0.0136], ["Ga", 0.1675, 0.6662, 0.0577], ["Ga", 0.3342, 0.0018, 0.0585], ["Ga", 0.1682, 0.1686, 0.0581], ["Ga", 0.3328, 0.5006, 0.0574], ["Ga", 0.4989, 0.8332, 0.0579], ["Ga", 0.5004, 0.3341, 0.0581], ["Ga", 0.6661, 0.6675, 0.0582], ["Ga", 0.8336, 0.001, 0.0583], ["Ga", 0.6669, 0.1672, 0.0575], ["Ga", 0.8335, 0.5003, 0.0582], ["Ga", 0.0003, 0.8342, 0.0588], ["Ga", 0.0013, 0.335, 0.0577], ["N", 0.0, 0.5, 0.0727], ["N", 0.1667, 0.8333, 0.0727], ["N", 0.0, 0.0, 0.0727], ["N", 0.1667, 0.3333, 0.0727], ["N", 0.3333, 0.6667, 0.0727], ["N", 0.3333, 0.1667, 0.0727], ["N", 0.5, 0.5, 0.0727], ["N", 0.6667, 0.8333, 0.0727], ["N", 0.5, 0.0, 0.0727], ["N", 0.6667, 0.3333, 0.0727], ["N", 0.8333, 0.6667, 0.0727], ["N", 0.8333, 0.1667, 0.0727], ["Ga", 0.0, 0.5, 0.1166], ["Ga", 0.1667, 0.8333, 0.1166], ["Ga", 0.0, 0.0, 0.1166], ["Ga", 0.1667, 0.3333, 0.1166], ["Ga", 0.3333, 0.6667, 0.1166], ["Ga", 0.3333, 0.1667, 0.1166], ["Ga", 0.5, 0.5, 0.1166], ["Ga", 0.6667, 0.8333, 0.1166], ["Ga", 0.5, 0.0, 0.1166], ["Ga", 0.6667, 0.3333, 0.1166], ["Ga", 0.8333, 0.6667, 0.1166], ["Ga", 0.8333, 0.1667, 0.1166], ["N", 0.1667, 0.6667, 0.131], ["N", 0.3333, 1.0, 0.131], ["N", 0.1667, 0.1667, 0.131], ["N", 0.3333, 0.5, 0.131], ["N", 0.5, 0.8333, 0.131], ["N", 0.5, 0.3333, 0.131], ["N", 0.6667, 0.6667, 0.131], ["N", 0.8333, 1.0, 0.131], ["N", 0.6667, 0.1667, 0.131], ["N", 0.8333, 0.5, 0.131], ["N", 0.0, 0.8333, 0.131], ["N", 1.0, 0.3333, 0.131], ["Ga", 0.1667, 0.6667, 0.1749], ["Ga", 0.3333, 1.0, 0.1749], ["Ga", 0.1667, 0.1667, 0.1749], ["Ga", 0.3333, 0.5, 0.1749], ["Ga", 0.5, 0.8333, 0.1749], ["Ga", 0.5, 0.3333, 0.1749], ["Ga", 0.6667, 0.6667, 0.1749], ["Ga", 0.8333, 1.0, 0.1749], ["Ga", 0.6667, 0.1667, 0.1749], ["Ga", 0.8333, 0.5, 0.1749], ["Ga", 0.0, 0.8333, 0.1749], ["Ga", 1.0, 0.3333, 0.1749], ["N", 0.0, 0.5, 0.1892], ["N", 0.1667, 0.8333, 0.1892], ["N", 0.0, 0.0, 0.1892], ["N", 0.1667, 0.3333, 0.1892], ["N", 0.3333, 0.6667, 0.1892], ["N", 0.3333, 0.1667, 0.1892], ["N", 0.5, 0.5, 0.1892], ["N", 0.6667, 0.8333, 0.1892], ["N", 0.5, 0.0, 0.1892], ["N", 0.6667, 0.3333, 0.1892], ["N", 0.8333, 0.6667, 0.1892], ["N", 0.8333, 0.1667, 0.1892], ["Ga", 0.0, 0.5, 0.2332], ["Ga", 0.1667, 0.8333, 0.2332], ["Ga", 0.0, 0.0, 0.2332], ["Ga", 0.1667, 0.3333, 0.2332], ["Ga", 0.3333, 0.6667, 0.2332], ["Ga", 0.3333, 0.1667, 0.2332], ["Ga", 0.5, 0.5, 0.2332], ["Ga", 0.6667, 0.8333, 0.2332], ["Ga", 0.5, 0.0, 0.2332], ["Ga", 0.6667, 0.3333, 0.2332], ["Ga", 0.8333, 0.6667, 0.2332], ["Ga", 0.8333, 0.1667, 0.2332], ["N", 0.1667, 0.6667, 0.2475], ["N", 0.3333, 1.0, 0.2475], ["N", 0.1667, 0.1667, 0.2475], ["N", 0.3333, 0.5, 0.2475], ["N", 0.5, 0.8333, 0.2475], ["N", 0.5, 0.3333, 0.2475], ["N", 0.6667, 0.6667, 0.2475], ["N", 0.8333, 1.0, 0.2475], ["N", 0.6667, 0.1667, 0.2475], ["N", 0.8333, 0.5, 0.2475], ["N", 0.0, 0.8333, 0.2475], ["N", 1.0, 0.3333, 0.2475], ["H", 0.3333, 1.0, 0.2704], ["H", 0.1667, 0.1667, 0.2704], ["H", 0.3333, 0.5, 0.2704], ["H", 0.5, 0.8333, 0.2704], ["H", 0.6667, 0.6667, 0.2704], ["H", 0.6667, 0.1667, 0.2704], ["H", 0.8333, 0.5, 0.2704], ["H", 0.0, 0.8333, 0.2704], ["H", 1.0, 0.3333, 0.2704], ["Hf", 0.8284, 0.3194, 0.6933], ["O", 0.6603, 0.2893, 0.8409], ["O", 0.6365, 0.5637, 0.8468], ["O", 0.1228, 0.9938, 0.8405], ["Mg", 0.4666, 0.1192, 0.6934], ["O", 0.1408, 0.4642, 0.7204], ["O", 0.051, 0.9714, 0.7838], ["O", 0.5607, 0.7519, 0.9073], ["O", 0.6363, 0.5641, 0.9051], ["O", 0.7152, 0.3802, 0.8991], ["O", 0.5009, 0.4993, 0.9585], ["Hf", 0.1537, 0.6483, 0.6977], ["O", 0.1203, 0.7521, 0.7837], ["O", 0.9543, 0.2933, 0.9013], ["Hf", 0.3194, 0.0108, 0.9325], ["O", 0.6725, 0.1423, 0.9198], ["Hf", 0.6808, 0.3657, 0.7505], ["O", 0.6664, 0.2991, 0.6708], ["Hf", 0.3084, 0.4661, 0.6944], ["O", 0.1736, 0.8484, 0.961], ["O", 0.1333, 0.7835, 0.6702], ["O", 0.0173, 0.4024, 0.7821], ["O", 0.3138, 0.6275, 0.787], ["Hf", 0.2122, 0.4487, 0.81], ["O", 0.3532, 0.4766, 0.8407], ["Hf", 0.5303, 0.3729, 0.9297], ["O", 0.0779, 0.7305, 0.7273], ["O", 0.8646, 0.4515, 0.7287], ["O", 0.4828, 0.9396, 0.7615], ["O", 0.8726, 0.2079, 0.9583], ["Hf", 0.2075, 0.1417, 0.8068], ["O", 0.4843, 0.6434, 0.7215], ["Hf", 0.0361, 0.8163, 0.8148], ["O", 0.5375, 0.3538, 0.783], ["Mg", 0.3337, 0.5032, 0.9392], ["Hf", 0.8546, 0.3634, 0.8148], ["O", 0.1675, 0.3317, 0.956], ["O", 0.5376, 0.5981, 0.7785], ["O", 0.8569, 0.9557, 0.9124], ["Hf", 0.6622, 0.5581, 0.8021], ["O", 0.016, 0.0828, 0.7276], ["O", 0.3413, 0.1667, 0.6715], ["O", 0.9038, 0.5262, 0.8435], ["Hf", 0.0103, 0.1633, 0.9342], ["O", 0.1307, 0.2402, 0.834], ["O", 0.3169, 0.647, 0.6719], ["Hf", 0.4038, 0.8602, 0.8574], ["O", 0.9852, 0.5849, 0.9012], ["O", 0.6142, 0.9968, 0.874], ["O", 0.6797, 0.9317, 0.7256], ["Hf", 0.6603, 0.6402, 0.7001], ["O", 0.8732, 0.9952, 0.8529], ["Hf", 0.5893, 0.1732, 0.88], ["O", 0.3007, 0.6476, 0.8758], ["O", 0.4176, 0.0534, 0.8549], ["Hf", 0.0081, 0.7176, 0.936], ["O", 0.6895, 0.2237, 0.7845], ["Mg", 0.0003, 0.5778, 0.7606], ["Mg", 0.4958, 0.8226, 0.6938], ["Hf", 0.0616, 0.2784, 0.7465], ["O", 0.8197, 0.1799, 0.8336], ["O", 0.1866, 0.7704, 0.8443], ["O", 0.4948, 0.5172, 0.6713], ["O", 0.8426, 0.7024, 0.9601], ["Hf", 0.4837, 0.5985, 0.8728], ["O", 0.2217, 0.3126, 0.7802], ["Hf", 0.9946, 0.9326, 0.8802], ["O", 0.9914, 0.4808, 0.6713], ["O", 0.8122, 0.4976, 0.7858], ["O", 0.8127, 0.6564, 0.6727], ["O", 0.3177, 0.047, 0.788], ["Hf", 0.4936, 0.1513, 0.8135], ["O", 0.9145, 0.7581, 0.8523], ["Hf", 0.836, 0.3412, 0.9308], ["O", 0.8376, 0.1549, 0.6691], ["Mg", 0.9878, 0.802, 0.6949], ["O", 0.6734, 0.355, 0.957], ["O", 0.3637, 0.1862, 0.9577], ["O", 0.2745, 0.32, 0.7252], ["O", 0.6687, 0.868, 0.9591], ["O", 0.0586, 0.4212, 0.8415], ["Hf", 0.7281, 0.762, 0.9298], ["O", 0.5248, 0.9766, 0.8188], ["Hf", 0.8489, 0.013, 0.6963], ["O", 0.492, 0.9756, 0.6727], ["Hf", 0.5633, 0.9281, 0.9262], ["O", 0.6752, 0.8866, 0.7846], ["O", 0.5389, 0.7705, 0.8451], ["Hf", 0.4754, 0.7414, 0.7613], ["O", 0.995, 0.9789, 0.6733], ["Mg", 0.2916, 0.2827, 0.8671], ["O", 0.1352, 0.912, 0.909], ["O", 0.1746, 0.32, 0.6688], ["Hf", 0.7923, 0.574, 0.8752], ["Hf", 0.6946, 0.0779, 0.7553], ["O", 0.6296, 0.1923, 0.7259], ["O", 0.3731, 0.4225, 0.9011], ["Hf", 0.2738, 0.891, 0.7523], ["Hf", 0.8684, 0.915, 0.7641], ["O", 0.8798, 0.7431, 0.9053], ["O", 0.9714, 0.5234, 0.9573], ["O", 0.3292, 0.7615, 0.7261], ["O", 0.4395, 0.1915, 0.9046], ["O", 0.2896, 0.0284, 0.7235], ["Mg", 0.428, 0.4145, 0.7556], ["O", 0.0179, 0.031, 0.961], ["O", 0.8706, 0.2028, 0.7239], ["O", 0.3517, 0.6715, 0.9562], ["O", 0.3921, 0.9097, 0.9043], ["O", 0.6769, 0.8286, 0.6735], ["Hf", 0.1028, 0.5935, 0.8663], ["Hf", 0.6902, 0.9554, 0.8307], ["O", 0.8908, 0.1106, 0.7733], ["O", 0.3777, 0.2383, 0.8313], ["O", 0.6082, 0.4755, 0.7282], ["O", 0.4679, 0.9858, 0.9586], ["Mg", 0.2013, 0.1311, 0.7021], ["Hf", 0.9756, 0.2067, 0.8614], ["O", 0.8314, 0.7486, 0.7938], ["O", 0.0987, 0.155, 0.8915], ["O", 0.831, 0.806, 0.7239]]}, "definitions": "The barrier for holes is the channel's valence edge less the insulator's, and that for electrons is the insulator's conduction edge less the channel's. By our own rule, the glass's valence edge passes over one filled level for every 20 anions, which in oxides usually puts it 0.2 to 0.7 eV under the highest, and with nitrogen can put it further. Its conduction edge passes over up to as many empty levels that are spread over fewer than ten atoms.", "notes_on_the_results": {"known_limit": "Against 12 measured cases on GaN and SiC, ten of this method's conduction edges were within about 0.8 eV, as often high as low. MgO's was about 3 eV too low, and that of an oxide of Al and Ti 1.5 eV too high. So a change in the barrier for electrons between insulators was no better than predicting none. "}, "run_times": ["r²SCAN and HSE06 on the channel's crystal (4 atoms): 11 s on 16 vCPUs (Intel Xeon).", "melt, quench and vibrations of the glass with PET-MAD, 6 runs (98 atoms): 1,162 to 2,651 s each on 4 vCPUs (AMD EPYC, Intel Xeon).", "r²SCAN relaxation of the glass in the DFT code, 6 runs (98 atoms): 187 to 298 s each on 16 vCPUs (AMD EPYC).", "levels of the glass in the DFT code, once with HSE06 and twice with dielectric-dependent PBE0, 6 runs (98 atoms): 358 to 426 s each on 16 vCPUs (AMD EPYC).", "melt and quench of the insulator on the channel with PET-MAD, 10 runs (289 atoms): 646 to 2,012 s each on 16 vCPUs (AMD EPYC, Intel Xeon).", "r²SCAN relaxation of the stack in the DFT code, 10 runs (379 atoms): 439 to 943 s each on 16 vCPUs (AMD EPYC, Intel Xeon)."]}